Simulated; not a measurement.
{"formula": "Sr3Mg2Cu2Sb4", "space_group": "P-3m1", "property": "electric field gradients and quadrupole couplings", "method": {"name": "r²SCAN+rVV10", "program": "dft", "known_error": "In our tests on 74 crystals, 83 quadrupole couplings of various elements lay typically 10% from the measured ones, and within 25% four times in five, though small ones can be far off."}, "notes": ["The gradients are for atoms at rest. Vzz is the tensor's principal value of largest size. A coupling is the size of eQVzz/h, for the isotope's tabulated quadrupole moment Q (Stone, IAEA, INDC(NDS)-0833, 2021). A site's number counts its element's sites in the structure's order.", "Spin–orbit coupling is left out, which can move the gradients at and beside Sb. In our tests it moved some heavy elements' by next to nothing, and Bi's in Bi₂Se₃ by over half.", "The remaining notes are on the crystal's structure and ground state.", "With spin–orbit coupling a gap in r²SCAN+rVV10 is usually too narrow, so it needn't be nearer the real one than the gap without."], "caution": "The crystal's structure or ground state is in some doubt; see the notes after the results.", "structure": {"cell": {"a": 4.58, "c": 16.632}, "sites": [["Sr", "1a", 0, 0, 0], ["Sr", "2c", 0, 0, 0.2612], ["Mg", "2d", "1/3", "2/3", 0.4408], ["Cu", "2d", "1/3", "2/3", 0.8687], ["Sb", "2d", "1/3", "2/3", 0.1305], ["Sb", "2d", "1/3", "2/3", 0.6158]], "relaxed_in": "r²SCAN+rVV10", "starting_structure": "a calculated one from the Alexandria database"}, "values": {"sites": {"Sr1": {"Vzz_1e21_V_per_m2": -0.5, "asymmetry": 0.0, "isotope": "87Sr", "quadrupole_coupling_size_MHz": 3.65, "highest_NQR_line_MHz": 0.609}, "Sr2": {"Vzz_1e21_V_per_m2": -0.73, "asymmetry": 0.0, "isotope": "87Sr", "quadrupole_coupling_size_MHz": 5.39, "highest_NQR_line_MHz": 0.899}, "Mg": {"Vzz_1e21_V_per_m2": 0.28, "asymmetry": 0.0, "isotope": "25Mg", "quadrupole_coupling_size_MHz": 1.37, "highest_NQR_line_MHz": 0.411}, "Cu": {"Vzz_1e21_V_per_m2": 7.23, "asymmetry": 0.0, "Vzz_axis": "along c", "isotope": "63Cu", "quadrupole_coupling_size_MHz": 38.5, "highest_NQR_line_MHz": 19.2}, "Sb1": {"Vzz_1e21_V_per_m2": -10.1, "asymmetry": 0.0, "isotope": "121Sb", "quadrupole_coupling_size_MHz": 133, "highest_NQR_line_MHz": 39.9}, "Sb2": {"Vzz_1e21_V_per_m2": 5.18, "asymmetry": 0.0, "isotope": "121Sb", "quadrupole_coupling_size_MHz": 68.0, "highest_NQR_line_MHz": 20.4}}}, "ground_state": {"method": "r²SCAN+rVV10", "program": "dft", "energy_above_hull_meV_per_atom": 11, "magnetic_order": "none"}, "notes_on_the_results": {"notes": ["By Löwdin's projections, Cu's d orbitals hold 9.81 electrons, and dxy + dx²−y² − (dxz + dyz)/2 − dz² is −0.03, with z along the axis of Vzz. These counts move charge from anions to cations, so they compare only between sites with like neighbours, and to about 0.03 electron. A positive imbalance makes Vzz more positive, but uneven p orbitals, which aren't counted, often outweigh it.", "The remaining notes are on the crystal's structure and ground state.", "In r²SCAN+rVV10, a gap as narrow as this crystal's is often half the real one, or less."]}, "run_times": {"this_property": ["r²SCAN+rVV10 single point with electric field gradients (11 atoms, 192 k-points): 22 s on 4 vCPUs (AMD EPYC).", "r²SCAN+rVV10 single point (11 atoms, 192 k-points): 29 s on 4 vCPUs (AMD EPYC).", "Together these used 3.4 vCPU-minutes."]}}